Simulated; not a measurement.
{"material": "amorphous As₄₃Ge₂₇Te₃₀", "family": "infrared chalcogenide glasses", "design": {"base": "As", "second": "Te", "second_percent": 30, "third": "Ge", "third_percent": 27, "fourth": null, "fourth_percent": 0}, "nominal_atomic_percent": {"As": 43.0, "Ge": 27.0, "Te": 30.0}, "method": "One cell of this glass, which learned potentials quenched from the melt and DFT then relaxed. One cell's values scatter about the glass's. The melts were cooled under a load, which was chosen to bring six trial glasses near their measured densities. So fast a quench leaves more disorder than a real glass has, and the composition may really crystallise or unmix. VASP then calculated the cells in r²SCAN+rVV10 at one k-point, without spin. A cell counts as relaxed if no force is over 0.15 eV/Å. A learned potential proposes how the ions follow a strain or a field, and directions in which it slides are pinned. That can leave one cell's modulus a fifth too high. The moduli are Voigt's averages, an upper bound. Neighbours are counted within 0.4 Å of the sum of their covalent radii but not across four-membered rings, and their means are over the atoms. The mean bond length averages each kind of bond's median. The formation energy is from the elements' crystals and molecules, whose runs had their own cutoff and k-meshes, with no correction. The electrons' responses are plain r²SCAN's. The spectrum is of independent electrons on a finer mesh, with the empty bands raised by HSE06's shift. Tauc's line is fitted where α is 100,000 to 400,000 per cm. The index is at 1550 nm, from that spectrum alone. The index leaves out the defects' absorption, below the Tauc gap or under 0.25 eV in r²SCAN. A nearly gapless cell's index can be a fifth from the others'.", "check_against_measurements": {"summary": "Against measurements on chalcogenide films and glasses, this method's mean error, and its root-mean-square error in a change, were: density 3% low and 4% (32 cases, and 1 with no value); Young's modulus 14% low and 20% (32 cases); index 7% high and 11% (18 cases); dielectric constant κ 4% high and 24% (8 cases, and 2 with no value); Tauc gap 22% low and 29% (27 cases). Over amorphous materials of all sorts, they were 1% high and 2% for 50 bond lengths, and 1% high and 13% for 53 coordination numbers. Between like materials the Tauc gap did no better than predicting no change. There were too few cases to judge dielectric constant κ. No formation energy or thermal conductivity was compared.", "properties": {"density": {"bar": "met", "least_change_taken_as_resolved": "10%"}, "Young's modulus": {"bar": "missed, with an error in a change of 20%, against a bar of 13% and 44% for predicting no change", "least_change_taken_as_resolved": "22%"}, "refractive index": {"bar": "missed, with an error in a change of 11%, against a bar of 3.5% and 22% for predicting no change", "least_change_taken_as_resolved": "13%"}, "mean bond length": {"bar": "missed, with an error in a change of 2.7% among films, against a bar of 2% and 22% for predicting no change", "least_change_taken_as_resolved": "4%"}, "mean coordination number": {"bar": "missed, with an error in a change of 13% (15% among films), against a bar of 10% and 69% for predicting no change", "least_change_taken_as_resolved": "17%"}}, "failed": {"Tauc gap, between like materials": "an error in a change of 29%, against a bar of 9% and 24% for predicting no change"}}, "atoms_in_the_cell": {"As": 44, "Ge": 27, "Te": 30}, "density_g_per_cm3": 5.266, "youngs_modulus_gpa": 32.509, "mean_coordination": 2.99, "mean_bond_length_angstrom": 2.568, "formation_energy_ev_per_atom": 0.095, "bulk_modulus_gpa": 23.407, "shear_modulus_gpa": 12.814, "failures": [], "structure_from_the_learned_potential": {"cubic_cell_side_angstrom": 14.182, "positions_angstrom": {"As": [[12.841, 8.368, 5.628], [1.419, 4.856, 12.223], [12.096, 2.131, 6.682], [0.178, 10.477, 10.579], [10.84, 2.665, 10.227], [0.982, 8.231, 11.281], [13.557, 12.734, 0.977], [7.188, 4.563, 10.247], [4.315, 6.438, 3.011], [7.478, 6.967, 3.451], [0.647, 13.776, 13.245], [12.185, 2.98, 12.292], [4.911, 2.843, 1.509], [2.626, 9.245, 6.013], [7.542, 12.535, 10.118], [6.078, 4.655, 0.242], [10.428, 0.91, 2.257], [12.254, 11.821, 3.661], [7.95, 4.098, 2.105], [9.621, 0.999, 11.607], [6.875, 13.626, 6.467], [5.367, 0.828, 7.773], [6.094, 3.116, 7.474], [13.955, 0.823, 5.693], [3.297, 10.426, 13.271], [6.321, 0.793, 0.951], [9.36, 5.52, 10.956], [0.798, 7.822, 6.872], [3.561, 9.16, 8.373], [7.099, 12.485, 12.56], [12.799, 8.649, 1.86], [3.891, 6.175, 13.577], [10.31, 9.029, 1.808], [13.749, 9.842, 3.815], [6.199, 10.23, 12.357], [2.512, 7.233, 9.616], [12.4, 13.019, 5.797], [9.947, 7.142, 3.38], [8.211, 6.861, 12.684], [8.106, 2.67, 8.876], [2.319, 9.42, 1.11], [2.625, 14.092, 0.493], [11.925, 0.498, 12.3], [9.236, 2.905, 13.147]], "Ge": [[12.019, 10.803, 7.543], [4.553, 12.189, 0.525], [0.999, 5.848, 5.438], [2.942, 13.862, 6.945], [14.079, 3.536, 10.844], [6.968, 3.44, 12.431], [1.595, 11.751, 12.193], [11.38, 8.78, 9.357], [9.117, 12.992, 2.657], [4.312, 7.953, 1.044], [2.271, 2.972, 3.806], [5.42, 11.187, 9.673], [8.516, 1.943, 1.063], [7.981, 8.935, 11.381], [1.544, 13.577, 2.82], [4.519, 7.913, 4.984], [6.851, 0.686, 9.732], [9.125, 13.273, 7.835], [7.39, 5.652, 5.574], [10.308, 7.93, 13.553], [9.509, 7.126, 9.032], [11.399, 13.842, 0.366], [1.905, 10.953, 8.914], [12.306, 1.094, 8.902], [9.959, 10.909, 3.891], [13.022, 7.267, 10.507], [3.043, 2.292, 14.138]], "Te": [[11.701, 12.768, 9.459], [13.227, 5.17, 8.957], [7.294, 8.514, 8.95], [3.523, 0.554, 4.386], [12.392, 6.444, 12.943], [13.221, 10.36, 14.058], [5.266, 6.338, 6.891], [9.446, 12.023, 0.165], [9.42, 10.875, 6.635], [10.449, 9.926, 11.591], [3.354, 3.092, 11.642], [3.294, 11.196, 2.805], [10.227, 5.211, 1.571], [6.7, 9.291, 4.418], [9.632, 5.564, 6.96], [0.821, 3.625, 0.292], [7.081, 3.132, 5.003], [6.702, 13.763, 3.288], [5.029, 11.807, 6.867], [0.625, 1.379, 9.575], [13.913, 1.907, 3.3], [4.681, 7.107, 11.3], [1.685, 6.398, 3.002], [12.705, 5.85, 4.676], [0.932, 11.869, 6.685], [1.929, 3.659, 6.394], [3.243, 12.868, 10.286], [6.483, 9.493, 0.782], [10.235, 0.524, 5.674], [5.711, 1.148, 12.044]]}}, "structure_relaxed_by_dft": {"cubic_cell_side_angstrom": 14.203, "positions_angstrom": {"As": [[12.874, 8.435, 5.706], [1.449, 4.842, 12.168], [12.02, 2.134, 6.716], [0.111, 10.467, 10.562], [10.826, 2.678, 10.252], [0.96, 8.275, 11.318], [13.616, 12.748, 0.988], [7.259, 4.52, 10.147], [4.315, 6.452, 2.909], [7.454, 7.134, 3.507], [0.603, 13.83, 13.247], [12.208, 3.058, 12.26], [4.982, 2.771, 1.421], [2.593, 9.167, 6.027], [7.481, 12.48, 10.184], [6.043, 4.699, 0.169], [10.528, 1.104, 2.396], [12.686, 11.999, 3.832], [7.946, 4.318, 2.051], [9.612, 1.042, 11.718], [6.995, 13.284, 6.435], [5.522, 0.656, 7.613], [6.178, 2.973, 7.343], [14.019, 0.962, 5.811], [3.192, 10.422, 13.182], [6.503, 0.802, 0.957], [9.384, 5.532, 10.877], [0.758, 7.764, 6.937], [3.503, 9.114, 8.386], [6.925, 12.446, 12.57], [12.516, 8.837, 1.995], [3.884, 6.174, 13.501], [10.113, 9.44, 2.315], [13.873, 9.812, 3.84], [6.146, 10.147, 12.316], [2.43, 7.238, 9.629], [12.738, 13.018, 6.078], [9.904, 7.369, 3.705], [8.163, 6.792, 12.598], [8.196, 2.642, 8.759], [2.246, 9.468, 1.041], [2.638, 14.1, 0.409], [11.951, 0.572, 12.385], [9.266, 2.997, 13.215]], "Ge": [[12.142, 10.571, 7.633], [4.503, 12.212, 0.29], [0.972, 5.814, 5.48], [3.026, 13.901, 6.918], [14.101, 3.531, 10.806], [6.998, 3.433, 12.402], [1.506, 11.8, 12.151], [11.373, 8.732, 9.372], [9.236, 13.199, 2.772], [4.264, 7.983, 0.933], [2.323, 3.018, 3.867], [5.363, 11.159, 9.656], [8.604, 2.101, 1.167], [7.955, 8.849, 11.326], [1.618, 13.573, 2.772], [4.425, 7.834, 4.969], [6.935, 0.652, 9.689], [9.174, 12.975, 7.968], [7.266, 5.644, 5.525], [10.124, 7.956, 13.739], [9.505, 7.106, 8.946], [11.513, 14.027, 0.491], [1.84, 10.958, 8.879], [12.29, 1.066, 8.951], [10.337, 11.293, 4.014], [13.012, 7.264, 10.574], [3.163, 2.242, 14.002]], "Te": [[11.776, 12.733, 9.489], [13.142, 5.178, 8.969], [7.323, 8.552, 8.842], [3.599, 0.552, 4.37], [12.342, 6.619, 13.013], [13.083, 10.396, 14.134], [5.016, 6.085, 6.789], [9.623, 12.218, 0.332], [9.595, 10.66, 6.543], [10.35, 9.932, 11.532], [3.44, 3.126, 11.515], [3.391, 11.201, 2.681], [10.167, 5.645, 1.617], [6.613, 9.296, 4.746], [9.472, 5.396, 6.966], [0.929, 3.543, 0.183], [7.161, 3.116, 4.865], [6.754, 13.828, 3.354], [4.997, 11.66, 6.886], [0.611, 1.347, 9.592], [14.041, 1.922, 3.335], [4.653, 7.008, 11.181], [1.67, 6.322, 3.013], [12.685, 5.898, 4.768], [1.039, 11.796, 6.468], [1.745, 3.581, 6.493], [3.208, 12.882, 10.247], [6.471, 9.475, 0.695], [10.175, 0.447, 5.906], [5.737, 1.119, 11.952]]}}, "run_times": ["melt and quench on a learned NEP in LAMMPS, and an anneal on PET-MAD-S 1.6, 6 runs (97 to 101 atoms): 859 to 997 s each on 4 vCPUs (AMD EPYC).", "r²SCAN+rVV10 relaxation in VASP, 6 runs (97 to 101 atoms): 573 to 1,007 s each on 16 vCPUs (AMD EPYC, Intel Xeon).", "r²SCAN response to a field in VASP, with no result: 111 s on 16 vCPUs (AMD EPYC).", "r²SCAN+rVV10 elastic constants in VASP, 6 runs (97 to 101 atoms): 709 to 1,263 s each on 16 vCPUs (AMD EPYC, Intel Xeon).", "HSE06 levels in VASP, 4 runs (97 to 101 atoms): 154 to 216 s each on 16 vCPUs (AMD EPYC, Intel Xeon).", "r²SCAN optical spectrum in VASP, 4 runs (97 to 101 atoms): 384 to 820 s each on 16 vCPUs (AMD EPYC, Intel Xeon).", "r²SCAN response to a field in VASP, 3 runs (99 to 101 atoms): 1,943 to 4,245 s each on 16 vCPUs (AMD EPYC, Intel Xeon).", "r²SCAN+rVV10 force constants in VASP, 3 runs (99 to 101 atoms): 456 to 649 s each on 16 vCPUs (AMD EPYC, Intel Xeon)."]}